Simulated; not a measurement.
{"formula": "Ba(O2)5", "space_group": "P4/mcc", "property": "band gap and magnetic moments under pressure", "method": {"name": "r²SCAN+rVV10, from cells of slightly less and more volume with the shape and atoms relaxed, at 0 K", "program": "dft", "known_error": "In our tests of r²SCAN on nine mostly stiff crystals without moments, the gap's dE/d ln V was on average 1.0 eV from the measured one and its dE/dP 7 meV per GPa, though a soft crystal's error per GPa can be many times that, and those tests say nothing of a magnet's slopes."}, "notes": ["Its molecules, chains or layers are only weakly bound to one another, so the modulus, and any slope per GPa, is rough.", "The remaining notes are on the crystal's structure and ground state.", "Where the moments lie on non-metals, the gap in r²SCAN+rVV10 can be far narrower than a hybrid functional's.", "r²SCAN+rVV10 can choose the wrong magnetic order, or give one to a crystal that really has none."], "caution": "Some of these results are doubtful; see the notes after them.", "values": {"gap_slope_with_pressure_meV_per_GPa": 43.5, "gap_slope_with_log_volume_eV": -1.44, "least_direct_gap_slope_with_log_volume_eV": -1.44, "log_moment_slope_with_log_volume": 0.46, "hydrostatic_bulk_modulus_GPa": 33.1}, "structure": {"cell": {"a": 5.759, "c": 10.014}, "sites": [["Ba", "2a", 0, 0, 0.25], ["O", "4h", 0.5, 0.5, 0.0601], ["O", "16n", 0.0413, 0.3994, 0.1014]], "relaxed_in": "r²SCAN+rVV10", "starting_structure": "a calculated one from the Materials Project"}, "ground_state": {"method": "r²SCAN+rVV10", "program": "dft", "energy_above_hull_meV_per_atom": 168, "band_gap_eV": 0.23, "magnetic_order": "ferrimagnetic", "kind_of_order_is_decided_in_this_method": false}, "notes_on_the_results": {"notes": ["With 1% less and more volume (steps of 0.01 in ln V), and the shape and atoms relaxed, in the same magnetic order, the pressure changes by +0.34 and −0.32 GPa, which is a bulk modulus of 33.1 GPa. Each 1% of volume changes a by 0.35% and c by 0.30%.", "The r²SCAN+rVV10 gap changes by +15 meV when squeezed and by −14 meV when stretched, so dE/d ln V is −1.44 eV and dE/dP is 43.5 meV per GPa.", "The gap stays direct, so the least direct gap has nearly the same slope.", "The integral of the spin density's size, which is 0.36 μB per atom, changes by −0.47% when squeezed and by +0.44% when stretched, so d ln m/d ln V is 0.46.", "Its elastic constants didn't settle whether the structure is mechanically stable, and these results are for it with its symmetry kept.", "The remaining notes are on the crystal's structure and ground state.", "The magnetic order is undecided, since the lowest states are too close to rank with confidence.", "The gap depends on the order: in r²SCAN+rVV10 and on the same k-points, another state, with opposed spins and no net moment, has a gap that is 0.15 eV wider."]}, "run_times": {"this_property": ["r²SCAN+rVV10 relaxation in a fixed cell, 5 runs (22 atoms, 128 k-points, spin-polarised): from 15 s (1 step) to 34 s (5 steps) on 16 vCPUs (AMD EPYC), summing to 1.9 min.", "r²SCAN+rVV10 single point with band energies, 3 runs (22 atoms, 128 k-points, bands at 63 k-points, spin-polarised): 24 to 33 s each on 16 vCPUs (AMD EPYC), summing to 87 s.", "Together these used 53 vCPU-minutes."]}}